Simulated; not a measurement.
{"formula": "C7H8N2O3S", "space_group": "P-1", "property": "band gap under pressure", "method": {"name": "r²SCAN+rVV10, from cells of slightly less and more volume with the shape and atoms relaxed, at 0 K", "program": "dft", "known_error": "In our tests of r²SCAN on nine mostly stiff crystals without moments, the gap's dE/d ln V was on average 1.0 eV from the measured one and its dE/dP 7 meV per GPa, though a soft crystal's error per GPa can be many times that."}, "notes": ["The remaining notes are on the crystal's structure and ground state.", "In a crystal of molecules, the gap in r²SCAN+rVV10 was typically 35 to 45% narrower than by G₀W₀ in our tests."], "structure": {"cell": {"a": 7.041, "b": 8.142, "c": 8.085, "alpha": 117.26, "beta": 92.41, "gamma": 103.19}, "sites": [["C", "2i", 0.1264, 0.408, 0.1823], ["C", "2i", 0.1518, 0.6055, 0.2586], ["C", "2i", 0.1779, 0.3444, 0.3047], ["C", "2i", 0.2233, 0.7315, 0.4498], ["C", "2i", 0.2503, 0.4677, 0.4955], ["C", "2i", 0.2724, 0.6629, 0.5706], ["C", "2i", 0.2928, 0.3595, 0.5935], ["H", "2i", 0.0691, 0.3085, 0.0345], ["H", "2i", 0.1122, 0.6622, 0.1682], ["H", "2i", 0.2371, 0.8833, 0.5039], ["H", "2i", 0.3259, 0.7594, 0.7199], ["H", "2i", 0.321, 0.1294, 0.9147], ["H", "2i", 0.4197, 0.2794, 0.8319], ["H", "2i", 0.4556, 0.8704, 0.1438], ["H", "2i", 0.5166, 0.3224, 0.0454], ["O", "2i", 0.0371, 0.0109, 0.7917], ["O", "2i", 0.2989, 0.0279, 0.1408], ["O", "2i", 0.3637, 0.4412, 0.7652], ["N", "2i", 0.25, 0.1689, 0.4808], ["N", "2i", 0.4507, 0.2138, 0.9106], ["S", "2i", 0.1652, 0.1103, 0.2681]], "relaxed_in": "r²SCAN+rVV10", "starting_structure": "a measured one from the Crystallography Open Database"}, "values": {"gap_slope_with_pressure_meV_per_GPa": null, "gap_slope_with_log_volume_eV": null, "least_direct_gap_slope_with_log_volume_eV": null, "hydrostatic_bulk_modulus_GPa": null}, "ground_state": {"method": "r²SCAN+rVV10", "program": "dft", "energy_above_hull_meV_per_atom": 201, "band_gap_eV": 3.62, "magnetic_order": "none"}, "notes_on_the_results": {"notes": ["Under pressure the structure rearranges, with atoms moving by up to 0.12 Å, so the numbers that follow may be far off, and don't count as results. With 2% less and more volume (steps of 0.02 in ln V), and the shape and atoms relaxed, the pressure changes by +0.32 and −0.24 GPa, which is a bulk modulus of 14.0 GPa. Each 1% of volume changes a by 0.14%, b by 0.15% and c by 0.72%, and the angles too. The r²SCAN+rVV10 gap changes by −10 meV when squeezed and by +2 meV when stretched. Those make no single slope, as the bottom of the conduction bands moves to another k-point when squeezed. The squeezed side alone gives a dE/d ln V of 0.52 eV and the stretched side 0.10, and neither counts as a result. The least direct gap changes by −6 meV when squeezed and by +3 meV when stretched, so its dE/d ln V is 0.23 eV and its dE/dP is −16.5 meV per GPa.", "The remaining notes are on the crystal's structure and ground state.", "Its volume ends 5% smaller than in the measured structure from which it began. The calculation leaves out thermal and zero-point expansion."]}, "run_times": {"this_property": ["r²SCAN+rVV10 relaxation in a fixed cell, 11 runs (42 atoms, 120 k-points): from 10 s (1 step) to 2.1 min (11 steps) on 16 vCPUs, summing to 15 min.", "r²SCAN+rVV10 single point with band energies, 3 runs (42 atoms, 36 k-points): from 13 s (bands at 79 k-points) to 24 s (bands at 56 k-points) on 16 vCPUs, summing to 56 s.", "Together these used 4.1 vCPU-hours."]}}